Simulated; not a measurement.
{"formula": "Ba2InTaO6", "space_group": "Fm-3m", "property": "relaxed structure and formation energy", "method": {"name": "r²SCAN", "program": "dft", "known_error": "On oxides and halides in our tests, it missed measured formation enthalpies by 0.07 eV per atom and volumes by 1% on average. Its competing phases and elements may have used any of our builds. Put on one zero, their energies agreed within 0.13 meV per atom in nine of ten, but about one magnetic run in fifty ended in another state."}, "notes": ["A learned potential took the relaxation's first steps, and DFT finished it. No distortion of lower symmetry was looked for, except any that an order of spins or orbitals brings, so the crystal may be unstable against one.", "The values with spin–orbit coupling rest on a further run, with no atom moved. All the others leave it out.", "The hull is built from a list of measured and predicted phases of these elements, in the same method. Most of those were relaxed by a learned potential and then loosely by DFT, which in a few left the potential's cell as it was.", "In our tests the cohesive energies of 22 transition metals missed by 0.4 eV per atom on average, and a compound carries its elements' errors in proportion.", "The formation energy is relative to bcc Ba, tetragonal In, bcc Ta and O₂ molecules.", "Our list of phases has no other structure of this formula, so none was compared.", "In a wide-gap oxide of Ti, V, Nb, Ta, Mo or W, the gap in r²SCAN is typically 0 to 15% below the measured edge of absorption, by our tests."], "structure": {"cell": {"a": 8.305}, "sites": [["Ba", "8c", 0.25, 0.25, 0.25], ["In", "4a", 0, 0, 0], ["Ta", "4b", 0.5, 0.5, 0.5], ["O", "24e", 0.2604, 0, 0]], "relaxed_in": "r²SCAN", "before_relaxation": {"source": "a calculated one from the Materials Project", "space_group": "Fm-3m", "cell": {"a": 8.4}, "sites": [["Ba", "8c", 0.25, 0.25, 0.25], ["In", "4a", 0, 0, 0], ["Ta", "4b", 0.5, 0.5, 0.5], ["O", "24e", 0.2608, 0, 0]]}}, "values": {"formation_energy_eV_per_atom": -2.98, "energy_above_hull_meV_per_atom": 0, "cohesive_energy_eV_per_atom": 6.13, "band_gap_eV": 4.8, "gap_is_direct": false, "least_direct_gap_eV": 4.85, "density_g_per_cm3": 7.73, "volume_Å3_per_atom": 14.32, "magnetic_order": "none", "formation_energy_with_spin_orbit_eV_per_atom": -2.978, "band_gap_with_spin_orbit_eV": 4.75, "least_direct_gap_with_spin_orbit_eV": 4.75, "dimensions_of_bonding": 3, "is_polar": false, "nearest_neighbours_Å": {"Ta–O": 1.99, "In–O": 2.16, "Ba–O": 2.94}, "neighbours": {"Ba": "12 O at 2.94 Å [BaO₁₂ cuboctahedron]", "In": "6 O at 2.16 Å [InO₆ octahedron]", "Ta": "6 O at 1.99 Å [TaO₆ octahedron]", "O": "1 Ta at 1.99 Å, 1 In at 2.16 Å (Ta–O–In 180°) and 4 Ba at 2.94 Å"}, "shortest_distances_of_other_pairs_Å": {"Ba–In": 3.6, "Ba–Ta": 3.6}, "lowest_mixture_of_other_formulas": [{"formula": "Ba5Ta4O15", "space_group": "P-3m1", "share_of_atoms": 0.436, "formation_energy_eV_per_atom": -3.315, "structure_is_from": "the Materials Project"}, {"formula": "Ba4InTaO8", "space_group": "Cmmm", "share_of_atoms": 0.382, "formation_energy_eV_per_atom": -2.95, "structure_is_by_analogy": true}, {"formula": "In2O3", "space_group": "Ia-3", "share_of_atoms": 0.182, "formation_energy_eV_per_atom": -1.851, "structure_is_from": "the Materials Project"}], "energy_above_that_mixture_meV_per_atom": -71}, "notes_on_the_results": {"notes": ["Through its 12 O, Ba shares faces with 6 Ba, 4 In and 4 Ta, and corners with 12 Ba. Through its 6 O, In shares faces with 8 Ba, and corners with 6 Ta. Through its 6 O, Ta shares faces with 8 Ba, and corners with 6 In.", "The relaxed crystal is itself among the listed phases, one from the Materials Project, and the Materials Project or the COD lists a sample in its space group.", "No moments survive from a start with parallel spins.", "The band gap is indirect, from Γ to X. The least direct gap lies at X."]}, "run_times": {"relaxation_and_ground_state": ["r²SCAN single point, 3 runs (10 atoms): from 6 s (4×4×4 k-mesh) to 9 s (4×4×4 k-mesh, spin-polarised) on 4 vCPUs (AMD EPYC), summing to 22 s.", "r²SCAN relaxation (10 atoms, 4×4×4 k-mesh, 2 steps): 7 s on 4 vCPUs (AMD EPYC).", "r²SCAN single point with band energies, 2 runs (10 atoms, 4×4×4 k-mesh): 7 s (bands at 17 k-points) and 8 s (bands at 33 k-points) on 4 vCPUs (AMD EPYC).", "r²SCAN+SOC single point with band energies (10 atoms, 4×4×4 k-mesh, bands at 7 k-points): 9 s on 4 vCPUs (AMD EPYC).", "Together these used 3.5 vCPU-minutes."]}}